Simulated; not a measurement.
{"formula": "HfTe2S6", "space_group": "C2/m", "property": "dielectric response", "method": {"name": "r²SCAN perturbation theory for the field, and r²SCAN+rVV10 finite displacements for the vibrations, at 0 K", "program": "dft", "known_error": "In our tests against measurements, in r²SCAN, electronic permittivities over 5, in transition metals' compounds, were typically 16% too high (12 crystals)."}, "notes": ["In our tests on crystals that have gaps under 1.5 eV and no Pb or Bi, the electronic permittivity was up to 40% off.", "The indices and the reflectance, at normal incidence, hold well below the gap and above the vibrations, and the polarisability is by Clausius and Mossotti's relation. A single permittivity is a mean over directions, and the single index and the reflectance follow from the mean electronic permittivity. The principal indices are listed lowest first, and the birefringence is their spread.", "Tensors have x along a and y in the plane of a and b, and a Born tensor is that of the atom at its site's listed position, with a row for each direction of the field. An element's sites are numbered in the structure's order.", "The listed frequencies are harmonic, at Γ and transverse, with each degenerate set given once, and a negative one is imaginary. Stability away from Γ wasn't calculated.", "The values leave out spin–orbit coupling.", "The remaining notes are on the crystal's structure and ground state.", "Without spin–orbit coupling, a narrow gap in r²SCAN+rVV10 of a compound of Sb, Te, Hg or Tl can be too wide as well as too narrow."], "caution": "Some of these results are doubtful; see the notes after them.", "values": {"static_permittivity": null, "electronic_permittivity": 11.5, "ionic_permittivity": null, "refractive_index": 3.4, "principal_refractive_indices": [2.306, 3.745, 3.906], "birefringence": 1.6, "reflectance_below_the_gap": 0.297, "electronic_polarisability_Å3_per_formula_unit": 40.7, "static_permittivity_tensor": null, "electronic_permittivity_tensor": [[5.65, 0, 1.8], [0, 14.0, 0], [1.8, 0, 14.9]], "born_charges_e": [{"site": "Hf", "mean": 5.34, "tensor": [[1.48, 0, 1.55], [0, 6.17, 0], [1.71, 0, 8.36]]}, {"site": "Te", "mean": 6.2, "tensor": [[1.7, 0, 1.15], [0, 8.93, 0], [1.18, 0, 7.99]]}, {"site": "S1", "mean": -3.07, "tensor": [[-0.8, 0, -0.89], [0, -4.44, 0], [-0.14, 0, -3.97]]}, {"site": "S2", "mean": -2.96, "tensor": [[-0.7, 0, -0.6], [0, -4.34, 0], [-0.73, 0, -3.85]]}, {"site": "S3", "mean": -2.84, "tensor": [[-0.93, 0, -0.44], [0, -3.24, 0], [-1.16, 0, -4.35]]}], "infrared_active_frequencies_cm-1": [36, 52, 92, 111, 131, 173, 226, 229, 238, 260, 289, 308], "permittivity_that_each_adds": null, "other_optical_frequencies_cm-1": [-53, 62, 94, 94, 152, 240, 245, 249, 270, 281, 286, 320], "highest_polar_longitudinal_frequency_cm-1": 317}, "structure": {"cell": {"a": 12.118, "b": 3.73, "c": 10.611, "beta": 114.05}, "sites": [["Hf", "2a", 0, 0, 0], ["Te", "4i", 0.3336, 0, 0.6697], ["S", "4i", -0.0057, 0, 0.2369], ["S", "4i", 0.3361, 0, 0.4152], ["S", "4i", 0.3402, 0, 0.9191]], "relaxed_in": "r²SCAN+rVV10", "starting_structure": "a calculated one from the Alexandria database"}, "ground_state": {"method": "r²SCAN+rVV10", "program": "dft", "energy_above_hull_meV_per_atom": 82, "magnetic_order": "none"}, "notes_on_the_results": {"notes": ["Light that passes straight through the layers has indices of 3.745 and 3.906, which differ by 0.161. The least direct gap is only 1.21 eV in r²SCAN+rVV10, whose gaps are usually too narrow, so the electronic permittivity and the figures that grow with it may be too large. In our tests r²SCAN's ε∞ was 7% above measurement in GaAs, but 29% in Cu₂O, whose band edge has d states.", "The static permittivity is too unsure to count as a result. A vibration at Γ is imaginary, at 53i cm⁻¹, so in r²SCAN+rVV10 the crystal would distort, unless zero-point motion or heat holds it. The ions' response holds only at a minimum. Moving the atoms along the vibration at 53i cm⁻¹ would lower the space group to P-1. As calculated, the static permittivity would be 351 along b, and from 5.66 to 101 in the plane of a and c, with a mean of 153.", "The lowest optical vibration's kinetic energy is 71% Te and 29% S, and the highest one's 97% S.", "By site, the lowest vibration's kinetic energy is 71% Te, 18% S2 and 11% S1.", "The structure's symmetry forbids piezoelectricity."]}, "run_times": {"this_property": ["r²SCAN+rVV10 finite-difference Γ-point phonons with their ground state (9 atoms, 120 k-points): 2.1 min on 16 vCPUs (Intel Xeon).", "r²SCAN DFPT permittivity and Born charges with their ground state (9 atoms, 120 k-points, 625-point k-mesh for the density and further k-points of its own for the field's response): 1.8 min on 16 vCPUs (Intel Xeon).", "Together these used 62 vCPU-minutes."]}}